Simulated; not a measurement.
{"series": "Capture at the levels of La_Hf–Si_Hf in Hf₀.₅Zr₀.₅O₂ in hafnia's polar orthorhombic form, with Hf and Zr in alternate (001) planes", "what_changes": "the charge", "about": "These values are gathered from the members' own records, and the series may have further members that aren't given here. A pair of members is compared in the methods that have both. The methods disagree on it if two put it in opposite orders, each by more than any stated margin, and it's otherwise too close to tell if one is within that margin. Signs are counted likewise. A percentage is null where the mean size is within the margin. Agreement between methods doesn't show that they're right.", "quantities": [{"quantity": "the level above the valence band, in eV", "methods_and_checks": ["DFT, in supercells of 120 to 224 sites, with the screened hybrid HSE06, r²SCAN with 1/ε∞ of exact exchange (DD-r²SCAN), the middle-range hybrid HISS and plain r²SCAN. Each has its own band edges and its own curves, along the line between the two charges' minima. A small v is a vacancy. HSE06's levels passed their lab check, missing 55 measured ones, mostly in Si, Ge and GaN, by 0.13 eV on average (10% of the gap), while HISS's and r²SCAN's failed it. HSE06's differences within a host missed by 0.14 eV, nearly their own mean size, its only three in oxides were about 0.4 eV too shallow, and no gate oxide or silicon nitride was checked."], "members": [{"member": "(+2/+1)", "note": "Its own record has further notes. It's outside the gap in r²SCAN. The search for starts, in HSE06 or r²SCAN, met a state well under its own lowest La_Hf–Si_Hf(+2), at this charge or another, in which the host had rearranged further or another defect had formed. That state wasn't taken as a start. The search for starts, in HSE06 or r²SCAN, met a state well under its own lowest La_Hf–Si_Hf(+1), at this charge or another, in which the host had rearranged further or another defect had formed. That state wasn't taken as a start.", "HSE06": 0.47, "DD-r²SCAN": 0.86, "HISS": 0.93}, {"member": "(+1/0)", "note": "Its own record has further notes. It's outside the gap in r²SCAN. The search for starts, in HSE06 or r²SCAN, met a state well under its own lowest La_Hf–Si_Hf(+1), at this charge or another, in which the host had rearranged further or another defect had formed. That state wasn't taken as a start. The search for starts, in HSE06 or r²SCAN, met a state well under its own lowest La_Hf–Si_Hf(0), at this charge or another, in which the host had rearranged further or another defect had formed. That state wasn't taken as a start.", "HSE06": 0.62, "DD-r²SCAN": 0.94, "HISS": 0.99, "r²SCAN": -0.02}, {"member": "(0/-1)", "note": "Its own record has further notes. The search for starts, in HSE06 or r²SCAN, met a state well under its own lowest La_Hf–Si_Hf(0), at this charge or another, in which the host had rearranged further or another defect had formed. That state wasn't taken as a start.", "HSE06": 1.15, "DD-r²SCAN": 1.53, "HISS": 1.63, "r²SCAN": 0.5}, {"member": "(-1/-2)", "note": "-2 is never the stable charge. Its own record has further notes. It's outside the gap in r²SCAN.", "HSE06": 5.44, "DD-r²SCAN": 5.83, "HISS": 6.18, "r²SCAN": 4.57}, {"member": "(-2/-3)", "note": "-2 is never the stable charge. Its own record has further notes.", "HSE06": 5.11, "DD-r²SCAN": 5.67, "HISS": 5.93, "r²SCAN": 4.41}]}, {"quantity": "the mean of the two charges' relaxation energies, in eV", "methods_and_checks": ["DFT, in supercells of 120 to 224 sites, with the screened hybrid HSE06, r²SCAN with 1/ε∞ of exact exchange (DD-r²SCAN), the middle-range hybrid HISS and plain r²SCAN. Each has its own band edges and its own curves, along the line between the two charges' minima. A small v is a vacancy. These missed their lab check: 20 in HSE06, mostly in GaN, were too large by 0.17 eV on average (53% of their mean), as an offset and not a factor, though changes within a host were good to 28%."], "members": [{"member": "(+2/+1)", "note": "Its own record has further notes. HSE06's and DD-r²SCAN's rest on an extended curve.", "HSE06": 1.15, "DD-r²SCAN": 1.25, "HISS": 1.36}, {"member": "(+1/0)", "note": "Its own record has further notes. HSE06's, DD-r²SCAN's, HISS's and r²SCAN's rest on an extended curve.", "HSE06": 1.54, "DD-r²SCAN": 1.58, "HISS": 1.71}, {"member": "(0/-1)", "note": "Its own record has further notes. r²SCAN's rests on an extended curve.", "HSE06": 1.44, "DD-r²SCAN": 1.49, "HISS": 1.61, "r²SCAN": 1.13}, {"member": "(-1/-2)", "note": "-2 is never the stable charge. Its own record has further notes. HSE06's, DD-r²SCAN's, HISS's and r²SCAN's rest on an extended curve.", "HSE06": 0.87, "DD-r²SCAN": 0.96, "HISS": 0.99}, {"member": "(-2/-3)", "note": "-2 is never the stable charge. Its own record has further notes.", "HSE06": 1.18, "DD-r²SCAN": 1.25, "HISS": 1.34}]}, {"quantity": "the classical barrier to capturing an electron, in eV, where the level is in the gap and the curves give one under 2.5", "methods_and_checks": ["DFT, in supercells of 120 to 224 sites, with the screened hybrid HSE06, r²SCAN with 1/ε∞ of exact exchange (DD-r²SCAN), the middle-range hybrid HISS and plain r²SCAN. Each has its own band edges and its own curves, along the line between the two charges' minima. A small v is a vacancy. These missed their lab check: half of 16 in HSE06 were 0.12 to 2.3 eV where the measured activation energy is under 0.09, so a high one doesn't show that the real capture is slow."], "members": [{"member": "(+2/+1)", "note": "Its own record has further notes. HSE06's is over 2.5."}, {"member": "(+1/0)", "note": "Its own record has further notes. HSE06's and HISS's rest on an extended curve."}, {"member": "(0/-1)", "note": "Its own record has further notes. r²SCAN's rests on an extended curve."}, {"member": "(-1/-2)", "note": "-2 is never the stable charge. Its own record has further notes. HSE06's, DD-r²SCAN's and HISS's rest on an extended curve.", "DD-r²SCAN": 0.04}, {"member": "(-2/-3)", "note": "-2 is never the stable charge. Its own record has further notes.", "HSE06": 0.08, "DD-r²SCAN": 0.05}]}, {"quantity": "the classical barrier to capturing a hole, in eV, where the level is in the gap and the curves give one under 2.5", "methods_and_checks": ["DFT, in supercells of 120 to 224 sites, with the screened hybrid HSE06, r²SCAN with 1/ε∞ of exact exchange (DD-r²SCAN), the middle-range hybrid HISS and plain r²SCAN. Each has its own band edges and its own curves, along the line between the two charges' minima. A small v is a vacancy. These missed their lab check: half of 16 in HSE06 were 0.12 to 2.3 eV where the measured activation energy is under 0.09, so a high one doesn't show that the real capture is slow."], "members": [{"member": "(+2/+1)", "note": "Its own record has further notes. DD-r²SCAN's and HISS's rest on an extended curve.", "HSE06": 0.09, "DD-r²SCAN": 0.02, "HISS": 0.03}, {"member": "(+1/0)", "note": "Its own record has further notes. HSE06's, DD-r²SCAN's and HISS's rest on an extended curve.", "DD-r²SCAN": 0.04, "HISS": 0.05}, {"member": "(0/-1)", "note": "Its own record has further notes. DD-r²SCAN's, HISS's and r²SCAN's rest on an extended curve.", "HSE06": 0.0, "DD-r²SCAN": 0.02, "HISS": 0.01, "r²SCAN": 0.05}, {"member": "(-1/-2)", "note": "-2 is never the stable charge. Its own record has further notes. HSE06's is over 2.5."}, {"member": "(-2/-3)", "note": "-2 is never the stable charge. Its own record has further notes. HSE06's is over 2.5."}]}]}